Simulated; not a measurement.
{"formula": "Sc2CSe", "space_group": "P6_3/mmc", "property": "relaxed structure and formation energy", "method": {"name": "r²SCAN", "program": "dft", "known_error": "On compounds other than oxides and halides in our tests, it missed measured formation enthalpies by 0.06 eV per atom and volumes by 1.6% on average. Its competing phases and elements may have used any of our builds. Put on one zero, their energies agreed within 0.13 meV per atom in nine of ten, but about one magnetic run in fifty ended in another state."}, "notes": ["A learned potential took the relaxation's first steps, and DFT finished it. No distortion of lower symmetry was looked for, except any that an order of spins or orbitals brings, so the crystal may be unstable against one.", "The hull is built from a list of measured and predicted phases of these elements, in the same method. Most of those were relaxed by a learned potential and then loosely by DFT, which in a few left the potential's cell as it was.", "In our tests the cohesive energies of 22 transition metals missed by 0.4 eV per atom on average, and a compound carries its elements' errors in proportion.", "The states at the Fermi level are averaged over about 0.1 eV.", "The formation energy is relative to hcp Sc (ferromagnetic in r²SCAN, unlike the real metal; the moments lower that metal by about 40 meV per Sc atom), graphite and trigonal Se.", "Our list of phases has no other structure of this formula, so none was compared."], "structure": {"cell": {"a": 3.509, "c": 12.29}, "sites": [["Sc", "4f", "1/3", "2/3", 0.5982], ["C", "2a", 0, 0, 0], ["Se", "2c", "1/3", "2/3", 0.25]], "relaxed_in": "r²SCAN", "before_relaxation": {"source": "a calculated one, made by putting other elements into a structure from the Materials Project or the Crystallography Open Database and relaxing it with the learned potential PET-OMat", "space_group": "P6_3/mmc", "cell": {"a": 3.512, "c": 12.34}, "sites": [["Sc", "4f", "1/3", "2/3", 0.5982], ["C", "2a", 0, 0, 0], ["Se", "2c", "1/3", "2/3", 0.25]]}}, "values": {"formation_energy_eV_per_atom": -1.387, "energy_above_hull_meV_per_atom": 0, "cohesive_energy_eV_per_atom": 5.94, "band_gap_eV": 0.0, "states_at_fermi_level_per_eV_per_atom": 0.05, "unenhanced_sommerfeld_coefficient_mJ_per_K2_per_mol_of_atoms": 0.12, "density_g_per_cm3": 4.59, "volume_Å3_per_atom": 16.38, "magnetic_order": "none", "dimensions_of_bonding": 3, "is_polar": false, "nearest_neighbours_Å": {"Sc–C": 2.36, "Sc–Se": 2.75}, "neighbours": {"Sc": "3 C at 2.36 Å, 3 Se at 2.75 Å and 9 Sc (3 at 3.15 and 6 at 3.51 Å) [ScC₃Se₃ octahedron, angles 79 to 96°]", "C": "6 Sc at 2.36 Å", "Se": "6 Sc at 2.75 Å"}, "lowest_mixture_of_other_formulas": [{"formula": "Sc3CSe2", "space_group": "C2/m", "share_of_atoms": 0.625, "formation_energy_eV_per_atom": -1.548, "structure_is_by_analogy": true}, {"formula": "Sc6C3Se2", "space_group": "C2/m", "share_of_atoms": 0.229, "formation_energy_eV_per_atom": -1.18, "structure_is_from": "Alexandria"}, {"formula": "Sc3C4", "space_group": "P4/mnc", "share_of_atoms": 0.146, "formation_energy_eV_per_atom": -0.554, "structure_is_from": "the Materials Project"}], "energy_above_that_mixture_meV_per_atom": -68}, "notes_on_the_results": {"notes": ["Through its 3 C and 3 Se, Sc shares a face with 1 Sc, edges with 9 Sc, and corners with 9 Sc (Sc–C/Se–Sc 137 to 180°).", "The relaxed crystal is itself among the listed phases, one from OQMD.", "No lower state came from starting with parallel spins.", "It has no gap, as the valence and conduction bands overlap, by at least 0.28 eV."]}, "run_times": {"relaxation_and_ground_state": ["The learned potential PET-MAD, first guess at the structure, which DFT may not use (8 atoms): 11 s on 4 vCPUs (Intel Xeon).", "r²SCAN single point, 5 runs (8 atoms): from 5 s (98 k-points, spin-polarised) to 20 s (784 k-points) on 4 vCPUs, summing to 47 s.", "r²SCAN relaxation (8 atoms, 363 k-points, 5 steps): 20 s on 4 vCPUs (Intel Xeon Platinum 8175M).", "r²SCAN single point with band energies (8 atoms, 484 k-points, bands at 180 k-points): 3 s on one H100 GPU.", "r²SCAN single point with band energies (8 atoms, 484 k-points, bands at 449 k-points): 7 s on 16 vCPUs (AMD EPYC).", "r²SCAN single point with band energies (8 atoms, 484 k-points, bands at 18 k-points): 7 s on 4 vCPUs (AMD EPYC 9R45).", "Together these used 7.5 vCPU-minutes and 3 s of an H100."]}}